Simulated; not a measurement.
{"formula": "Ti4C2AsS", "space_group": "P-6m2", "property": "optical response and colour of a metal", "method": {"name": "r²SCAN", "program": "dft", "known_error": "In our tests on 21 metals, its reflectance near 633 nm missed the measured one by 4 percentage points in the median, but by 19 to 28 in copper, TiN and AuAl₂, and in an earlier test by 38 in VN."}, "notes": ["The spectrum is that of independent particles, without local fields or spin–orbit coupling. The free electrons' damping isn't calculated, but taken as 0.1 eV. The transitions between bands are smeared by 0.1 eV, and their lifetimes, which would smooth peaks and dips, are left out.", "A reflectance is a flat surface's at normal incidence, and the colour is that of its mirror reflection in daylight. They and ε are means over polarisations. The film is free-standing and has that mean ε, and the sunlight is AM1.5G. The sphere is far smaller than the wavelength, and a value for a range is a mean over photon energy. The dip is the lowest clear local minimum from 390 to 750 nm, and its place is only rough.", "The lowest plasmon is taken as the first energy at which ε₁ rises through zero with an ε₂ under 2, or under 5 if that zero is sharp. The strongest peak of energy loss can lie far higher. Over 8 eV ε₁ often grazes zero, so the plasmon can be many eV wide, and another zero could have counted. Its energy hasn't been tested against measurement."], "structure": {"cell": {"a": 3.205, "c": 11.57}, "sites": [["Ti", "2g", 0, 0, 0.3535], ["Ti", "2h", "1/3", "2/3", 0.1591], ["C", "2i", "2/3", "1/3", 0.2564], ["As", "1a", 0, 0, 0], ["S", "1d", "1/3", "2/3", 0.5]], "relaxed_in": "r²SCAN", "starting_structure": "a calculated one from the Open Quantum Materials Database"}, "values": {"unscreened_plasma_energy_of_free_electrons_eV": 3.27, "least_unscreened_plasma_energy_over_polarisations_eV": 2.78, "polarisation_of_plasmon_and_onset": "across c", "lowest_plasmon_eV": 21.92, "interband_onset_eV": null, "reflectance_percent": {"450 nm": 40, "550 nm": 48, "633 nm": 53, "650 nm": 52}, "permittivity_at_633_nm": {"ε1": 1.4, "ε2": 20}, "dip_in_reflectance": {"wavelength_nm": 710, "reflectance_percent": 48}, "interband_ε2": {"0.5 eV": 46, "0.75 eV": 35, "1 eV": 31, "1.25 eV": 27, "1.5 eV": 21, "2 eV": 19, "3 eV": 12, "5 eV": 12}, "colour_CIELAB": {"L*": 75, "a*": 2, "b*": 8, "C*": 8}, "sunlight_absorbed_by_an_opaque_piece_percent": 47, "daylight_through_a_10_nm_film_percent": 28, "width_of_hyperbolic_range_eV": 0.0, "absorption_of_a_small_sphere_in_water_um2_per_um3": {"400 to 700 nm": 15, "700 to 1350 nm": 5.9}, "mean_interband_ε2_from_800_to_2500_nm": 31}, "ground_state": {"method": "r²SCAN", "program": "dft", "energy_above_hull_meV_per_atom": 8, "magnetic_order": "none"}, "notes_on_the_results": {"notes": ["The free electrons' plasma energy is 3.27 eV (3.5 across c and 2.8 along c). The plasmon is given for light polarised across c, where the crystal conducts best. That polarisation's ε₁ first rises through zero at 1.65 eV, but with an ε₂ of 15 that is too damped to count as a plasmon. The lowest zero that is sharp, or has little loss, is the plasmon at 21.92 eV.", "For light polarised across c, the ε₂ of the transitions between bands is already over 1 at 0.3 eV, the lowest energy that is looked at, so no onset is given. A clear window, in which it stays under 1 just above the plasmon, is looked for only where the plasmon lies under 5 eV.", "The absorption of a small sphere of it in water has no strong, clear peak between 0.5 and 5 eV, but rises to 38 μm² per μm³ by 5 eV. The sphere's plasmon needs ε₁ near −3.5 and a small ε₂.", "From 0.52 eV to 1.65 eV, ε₁ is negative for one polarisation and positive for another, and that is the widest of several such stretches. But to count as hyperbolic it has to be larger in size than ε₂ in both, and no such range is 0.05 eV wide. Within that stretch it comes nearest at 0.64 eV, where ε is −14 + 48i across c and 9.5 + 33i along c."]}, "run_times": {"this_property": ["r²SCAN single point with independent-particle optics (8 atoms, 784 k-points, 92 bands, k·p interpolation between the k-points): 67 s on 4 vCPUs (AMD EPYC)."]}}